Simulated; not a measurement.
{"formula": "GdCdGa", "space_group": "P-62m", "property": "magnetic ground state among collinear orders", "method": {"name": "r²SCAN", "program": "dft", "known_error": "On compounds whose moments are Gd's in our tests, it told rightly whether a magnet has a net moment or is an antiferromagnet in 74 of 88, and gave a net moment to 14 of the 68 antiferromagnets. Its competing phases and elements may have used one too. Put on one zero, their energies agreed within 0.13 meV per atom in nine of ten, but about one magnetic run in fifty ended in another state."}, "notes": ["The moments are spins alone, and a site's is that within a sphere whose radius is about 0.4 of its atom's shortest bond.", "r²SCAN can choose the wrong magnetic order in a metal."], "caution": "Some of these results are doubtful; see the notes after them.", "structure": {"cell": {"a": 7.276, "c": 4.411}, "sites": [["Gd", "3f", 0.4223, 0, 0], ["Cd", "3g", 0.7519, 0, 0.5], ["Ga", "1a", 0, 0, 0], ["Ga", "2d", "1/3", "2/3", 0.5]], "relaxed_in": "r²SCAN", "starting_structure": "a calculated one from the Open Quantum Materials Database"}, "values": {"magnetic_order": "antiferromagnetic", "kind_of_order_is_decided_in_this_method": false, "net_moment_μB_per_formula_unit": 0.0, "site_moments_μB": {"Gd": [7.17, -7.17]}, "list_of_orders": [{"order": "the ground state's order (spins opposed in 2/3 of the Gd–Gd pairs at 3.77 Å, none at 4.41 Å, 2/3 at 5.33 Å and half at 7.27 Å)", "energy_meV_per_magnetic_atom": -24}, {"order": "spins opposed in 1/3 of the Gd–Gd pairs at 3.77 Å, none at 4.41 Å, 2/3 at 5.33 Å and 2/3 at 7.27 Å", "energy_meV_per_magnetic_atom": -23}, {"order": "spins opposed in 2/3 of the Gd–Gd pairs at 3.77 Å, none at 4.41 Å, 2/3 at 5.33 Å and 1/6 at 7.27 Å", "energy_meV_per_magnetic_atom": -20}, {"order": "spins opposed in 2/3 of the Gd–Gd pairs at 3.77 Å, none at 4.41 Å, none at 5.33 Å and 2/3 at 7.27 Å", "energy_meV_per_magnetic_atom": -19.6}, {"order": "parallel spins", "energy_meV_per_magnetic_atom": 0}]}, "ground_state": {"method": "r²SCAN", "program": "dft", "energy_above_hull_meV_per_atom": 0}, "notes_on_the_results": {"notes": ["By their coarse meshes of k-points, the list's energies can be several meV off.", "Learned potentials relaxed some other structures of this formula and put them higher, and DFT didn't calculate them, so one may still be lower.", "The magnetic order is undecided, since the lowest states are too close to rank with confidence. One of them has a net moment of 2.4 μB per formula unit, and the values are for another. Spins are opposed in 2/3 of the Gd–Gd pairs at 3.77 Å and in none at 4.41 Å. The spins form alternating (100) layers, 1.0 to 2.7 Å apart.", "This is the lowest state found from nine collinear starts. The list's distances and energies, per Gd, are from rougher runs with fewer k-points, on the structure relaxed from parallel spins. With the two compared states relaxed and with the full k-points, this state lies 24 meV per Gd below parallel spins. The list leaves out further states, from −11.9 up."]}}